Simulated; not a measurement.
{"formula": "NiSe2O5", "space_group": "C2/c", "property": "band gap", "method": {"name": "HSE06, without phonons or spin–orbit coupling", "program": "dft", "known_error": "In our tests on 44 magnetic insulators of 3d metals, HSE06 missed the measured gap, mostly an edge of absorption, by 0.7 eV on average, and was usually too wide."}, "notes": ["Whether the gap is direct is judged in the zone of the magnetic cell, which is twice as large as the crystal's primitive cell and folds its bands.", "Excitations within a partly filled d shell can absorb light far below this gap.", "The remaining notes are on the crystal's structure and ground state.", "r²SCAN+U+rVV10 can choose the wrong magnetic order, or give one to a crystal that really has none."], "structure": {"cell": {"a": 12.498, "b": 4.624, "c": 7.831, "beta": 113.49}, "sites": [["Ni", "4a", 0, 0, 0], ["Se", "8f", 0.1447, 0.4667, 0.3386], ["O", "4e", 0, 0.672, 0.25], ["O", "8f", 0.1275, 0.2522, 0.1597], ["O", "8f", 0.1296, 0.2295, 0.4889]], "relaxed_in": "r²SCAN+U+rVV10 (U = 2.4 eV on Ni)", "starting_structure": "a calculated one from the Open Quantum Materials Database"}, "values": {"band_gap_eV": 3.64, "gap_type": "indirect, but nearly direct", "least_direct_gap_eV": 3.66, "sizes_of_the_largest_moments_within_atomic_spheres_μB": {"Ni": 1.7}}, "ground_state": {"method": "r²SCAN+U+rVV10", "program": "dft", "energy_above_hull_meV_per_atom": 63, "band_gap_eV": 2.63, "magnetic_order": "antiferromagnetic"}, "notes_on_the_results": {"notes": ["The remaining notes are on the crystal's structure and ground state.", "The crystal lies 63 meV per atom above another structure of this formula, one from Alexandria in space group Pbcn."]}, "run_times": {"this_property": ["HSE06 single point with band energies (32 atoms, 18 k-points, bands at 7 k-points, spin-polarised): 67 s on 16 vCPUs (AMD EPYC)."]}}